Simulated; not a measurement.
{"formula": "Fe3AlC", "space_group": "R-3m", "property": "surface energy and work function", "of": {"face": "(1 1 -2 0)", "termination": "half a plane of Fe, with FeAlC at 1.33 Å beneath it as cut"}, "method": {"name": "r²SCAN on a slab", "program": "dft", "known_error": "In our r²SCAN tests on four faces of Fe and Ni, work functions were 0.25 to 1.0 eV too low, and Fe's mean surface energy matched measurement; other magnets' are untested."}, "notes": ["The slab was started in the crystal's magnetic order, and no other was tried at the face.", "The surface stress is rough: in our test on one face of a metal, it went from 0.8 to 1.9 N/m with the mesh and the thickness.", "The moments are sizes, for each element's outermost atoms, however deep those lie. Each is within a sphere whose radius is about 0.4 of its atom's shortest bond, so a change in that bond at the face changes the value by that alone.", "The cut leaves half of one plane on each side, and a face that ends in a whole plane can have very different values.", "The cut breaks 28.7 Fe–Al (2.65 to 2.75 Å), 28.7 Fe–Fe (2.65 to 2.75 Å) and 9.6 Fe–C (1.91 Å) bonds per nm², for the two new faces together.", "The slab is bare and stoichiometric. A learned potential (PET-OMat) chose its cut and starting positions, from which r²SCAN relaxed it. A reconstruction may have been missed, and no other thickness was tried.", "The remaining notes are on the crystal's structure and ground state.", "r²SCAN puts the magnetic metals Cr, Fe and Co too low in energy beside many of their compounds, so one that has been made can seem unstable, most of all where that element is among its competing phases.", "r²SCAN can give a metal moments that are too large, or that the real one lacks, and can choose the wrong order."], "structure": {"cell": {"a": 5.303, "c": 6.837}, "sites": [["Fe", "9d", 0.5, 0, 0.5], ["Al", "3b", 0, 0, 0.5], ["C", "3a", 0, 0, 0]], "relaxed_in": "r²SCAN", "starting_structure": "a calculated one from the Materials Project", "slab": {"atoms": 40, "thickness_A": 10.6, "surface_cell": {"a": 5.49, "b": 7.63, "gamma": 87.2}}}, "values": {"surface_energy_J_per_m2": 2.28, "work_function_eV": 4.43, "tensile_surface_stress_averaged_over_directions_N_per_m": 1.4, "outer_atoms_move_out_from_slab_middle_A": {"Fe": -0.21}, "moment_within_spheres_of_topmost_atoms_μB": {"Fe": 2.52}, "their_moment_within_spheres_in_the_crystal_μB": {"Fe": 2.13}}, "ground_state": {"method": "r²SCAN", "program": "dft", "energy_above_hull_meV_per_atom": 118, "magnetic_order": "antiferromagnetic"}, "notes_on_the_results": {"notes": ["Another cut of this face gives 2.43 J/m², as the mean of its two sides.", "The remaining notes are on the crystal's structure and ground state.", "The crystal's relaxation began in space group Pm-3m with 5 atoms in the primitive cell, and didn't keep that symmetry."]}, "run_times": {"this_property": ["The learned potential PET-OMat, first guess at the structure, which DFT may not use (10 atoms): 15 s on 4 vCPUs (Intel Xeon).", "The learned potential PET-OMat, screening and relaxations of candidate slabs, 3 runs (at most 96 atoms): from 39 s (1 face) to 2.0 min (12 faces) on 16 vCPUs (Intel Xeon), summing to 3.4 min.", "r²SCAN relaxation in a fixed cell, 5 runs (spin-polarised, cell with vacuum): from 75 s to 2.4 min (both of those: 40 atoms, 35 k-points, 5 steps) on 16 vCPUs (AMD EPYC), summing to 9.3 min.", "r²SCAN single point, 8 runs (spin-polarised): from 65 s (10 atoms, 2,000 k-points) to 3.4 min (40 atoms, 80 k-points, cell with vacuum) on 16 vCPUs (AMD EPYC), summing to 15 min.", "Together these used 7.3 vCPU-hours.", "These runs were for 5 cuts of its faces together."]}}